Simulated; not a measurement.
{"formula": "K3CaNp2O9", "space_group": "P3m1", "property": "orbital make-up of the electronic states", "method": {"name": "r²SCAN+U (U = 1 eV on Np), with Löwdin's projections of the states", "program": "dft", "known_error": "We haven't tested it with a U on an f shell, and without a U another choice of orbitals often changes a share by 10 to 60% of itself, and typically moves a centre by 0.1 eV, or by 0.3 for an early metal's d and 0.7 for a metal's p."}, "notes": ["The DFT code projects the states on free atoms' orbitals, made orthogonal by Löwdin's method, and our own script averages over energy, so counts and shares are approximate.", "A shell's centre is the mean energy of the middle 80% of its filled states, over all its element's atoms, and its marks are the means around their 10% and 90% points. Its count includes its share of the bonds, so a formally empty shell has one too.", "What a shell has below the lowest energy that is counted, as in the 2s bands of N, O and F, is left out, so its count can be short.", "Energies are from the valence-band top, and states are counted down to −12 eV, or −17 for K 3p. A shell may have gaps between its marks, so its centre is a mean and needn't be a level. Weight in a distant band can pull a mark far out, and the centre too.", "The U lowers the filled states of the shell that it acts on and raises the empty ones, so these figures depend on its size.", "In reality the 5f states of Np are much changed by spin–orbit coupling and by correlation, which are left out, so their figures are only a rough guide.", "The shares of the highest filled and the lowest empty state are means over any states that are degenerate with them. Those within 0.3 eV can differ, since a flatter band nearby can outweigh that state.", "The rest of the states lies in shells that aren't named, such as most elements' outer s, or in no orbital, as between the atoms. Most metals' empty p shells aren't projected on, so their neighbours' counts and shares take in part of that weight.", "The empty d shell of Ca is projected on for the shares, and not for the counts.", "The d shells of Ca and Np are wide enough to take in part of the neighbours' states, so their weight in the filled states can be too high.", "The remaining notes are on the crystal's structure and ground state.", "The ground state's moments on neptunium are the spins alone, without the orbital moments that spin–orbit coupling brings. The real moments on neptunium, and their order, may be quite different, or they may vanish.", "With spin–orbit coupling a gap in r²SCAN+U is usually too narrow, so it needn't be nearer the real one than the gap without.", "r²SCAN+U can choose the wrong magnetic order, or give one to a crystal that really has none.", "With a U, an order of the f orbitals can distort a crystal far more than it really does."], "caution": "The crystal's structure or ground state is in some doubt; see the notes after the results.", "values": {"filled_shells": {"K 3p": {"electrons_per_atom": 6.0, "centre_eV": -11.74, "lower_mark_eV": -11.8, "upper_mark_eV": -11.7}, "Np 6d": {"electrons_per_atom": 1.8, "centre_eV": -3.1, "lower_mark_eV": -4.1, "upper_mark_eV": -2.0}, "Np 5f": {"electrons_per_atom": 3.5, "centre_eV": -1.73, "lower_mark_eV": -2.9, "upper_mark_eV": -0.2}, "O 2p": {"electrons_per_atom": 4.7, "centre_eV": -1.89, "lower_mark_eV": -3.5, "upper_mark_eV": -0.4}}, "shares_within_0.3_eV_of_the_valence_band_top_percent": {"O 2p": 68, "Np 5f": 26, "Ca 3d": 1, "the rest": 5}, "shares_within_0.3_eV_of_the_conduction_band_bottom_percent": {"Np 5f": 100}, "shares_of_the_highest_filled_state_percent": {"O 2p": 86, "Np 5f": 8, "Np 6d": 1, "the rest": 6}, "shares_of_the_lowest_empty_state_percent": {"Np 5f": 100}, "other_spins_edge_below_the_valence_band_top_eV": 0.01, "other_spins_edge_above_the_conduction_band_bottom_eV": 0.06, "top_and_bottom_have_opposite_spins": false}, "structure": {"cell": {"a": 6.037, "c": 7.416}, "sites": [["K", "1a", 0, 0, 0], ["K", "1b", "1/3", "2/3", 0.3362], ["K", "1c", "2/3", "1/3", 0.6483], ["Ca", "1a", 0, 0, 0.4923], ["Np", "1b", "1/3", "2/3", 0.8301], ["Np", "1c", "2/3", "1/3", 0.1616], ["O", "3d", 0.1798, 0.8202, 0.6796], ["O", "3d", 0.4961, 0.5039, 0.9909], ["O", "3d", 0.822, 0.178, 0.3114]], "relaxed_in": "r²SCAN+U (U = 1 eV on Np)", "starting_structure": "a calculated one from the Alexandria database"}, "ground_state": {"method": "r²SCAN+U", "program": "dft", "energy_above_hull_meV_per_atom": 59, "magnetic_order": "ferromagnetic", "kind_of_order_is_decided_in_this_method": false}, "notes_on_the_results": {"notes": ["The highest energy at which K 3p holds most of the states is −11.62 eV, and the next band begins 7.45 eV above that.", "The remaining notes are on the crystal's structure and ground state.", "The crystal's relaxation began in space group P-3m1 with 15 atoms in the primitive cell, and didn't keep that symmetry.", "The magnetic order is undecided, since the lowest states are too close to rank with confidence.", "The electrons with a U may settle in several states, and this is the lowest that a search found in this cell."]}, "run_times": {"this_property": ["r²SCAN+U single point with density of states, 2 runs (15 atoms, 100 k-points, 968-point k-mesh for the density of states, spin-polarised): 2.5 min each on 16 vCPUs (Intel Xeon).", "Of these, the runs added for the analysis of the shells (methods run: r²SCAN+U) used 41 vCPU-minutes.", "Of these, the runs added for the analysis of the band edges (methods run: r²SCAN+U) used 41 vCPU-minutes.", "A calculation may also rest on runs that weren't added for it."]}}